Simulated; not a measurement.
{"formula": "SrFeB", "space_group": "P4/nmm", "property": "magnetic ground state among collinear orders", "method": {"name": "r²SCAN+rVV10", "program": "dft", "known_error": "On metals of V to Ni other than oxides and halides in our tests, it told rightly whether a magnet has a net moment or is an antiferromagnet in 82 of 96, made strong magnets' net moments 14% too large on average, and gave moments to 13 of 22 that have no magnetic order. Its competing phases and elements may have used any of our builds. Put on one zero, their energies agreed within 0.13 meV per atom in nine of ten, but about one magnetic run in fifty ended in another state."}, "notes": ["The moments are spins alone, and a site's is that within a sphere whose radius is about 0.4 of its atom's shortest bond.", "r²SCAN puts the magnetic metals Cr, Fe and Co too low in energy beside many of their compounds, so one that has been made can seem unstable, most of all where that element is among its competing phases.", "Plain r²SCAN's moments in the antiferromagnetic metals that we tested were about right where the measured ones are large, but 1 to 2 μB too high where those are about 2 μB or less. Plain r²SCAN also gives moments, small or large, to many metals that have no magnetic order."], "caution": "Some of these results are doubtful; see the notes after them.", "values": {"magnetic_order": "antiferromagnetic", "kind_of_order_is_decided_in_this_method": true, "net_moment_μB_per_formula_unit": 0.0, "site_moments_μB": {"Sr": [0.05, -0.05], "Fe": [1.1, -1.1], "B": [0.1, -0.1]}, "list_of_orders": [{"order": "the ground state's order (spins opposed in none of the Fe–Fe pairs at 2.62 Å, none at 3.70 Å and all at 8.78 Å)", "energy_meV_per_magnetic_atom": -23}, {"order": "parallel spins", "energy_meV_per_magnetic_atom": 0}, {"order": "spins opposed in 1/4 of the Fe–Fe pairs at 2.62 Å, half at 3.70 Å and all at 8.78 Å", "energy_meV_per_magnetic_atom": 32}, {"order": "spins opposed in half of the Fe–Fe pairs at 2.62 Å, half at 3.70 Å and all at 8.78 Å", "energy_meV_per_magnetic_atom": 54}, {"order": "spins opposed in all of the Fe–Fe pairs at 2.62 Å, none at 3.70 Å and all at 8.78 Å (1.6 μB on Fe)", "energy_meV_per_magnetic_atom": 117}]}, "structure": {"origin_choice": 2, "cell": {"a": 3.699, "c": 8.757}, "sites": [["Sr", "2c", 0.25, 0.25, 0.2887], ["Fe", "2a", 0.75, 0.25, 0], ["B", "2c", 0.25, 0.25, 0.9173]], "relaxed_in": "r²SCAN+rVV10", "starting_structure": "a calculated one from the Alexandria database"}, "ground_state": {"method": "r²SCAN+rVV10", "program": "dft", "energy_above_hull_meV_per_atom": 148}, "notes_on_the_results": {"notes": ["By their coarse meshes of k-points, the list's energies can be several meV off.", "Spins are parallel out to 8.27 Å, and opposed in all of the Fe–Fe pairs at 8.76 Å and in all at 9.14 Å. The spins form alternating (001) layers, 8.8 Å apart.", "This is the lowest state found from 16 collinear starts. The list's distances and energies, per Fe, are from rougher runs with fewer k-points, on the structure relaxed from parallel spins. With the two compared states relaxed and with the full k-points, this state lies 23 meV per Fe below parallel spins. The list leaves out further states, from +57 up."]}}